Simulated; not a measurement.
{"formula": "SrLaMgTaO6", "space_group": "Pc", "property": "point defect", "of": {"defect": "F on O's site", "site": ["O", "2a", 0.0004, 0.4804, 0.7882]}, "method": {"name": "HSE06 supercell at one k-point, with the atoms held where r²SCAN left them after a search in PBEsol, and corrected for its size", "program": "VASP 6.6.1, with our DFT code for the band gap and the permittivities, and pydefect 0.10.1 for the correction"}, "notes": ["Only the nearest neighbours are listed, so longer bonds may be left out.", "In such a compound of Ta, HSE06's gap may be too wide as well as too narrow, and the levels' depths err with it.", "The remaining notes are on the crystal's structure and ground state.", "In a wide-gap oxide of Ti, V, Nb, Ta, Mo or W, the gap in r²SCAN is typically 0 to 15% below the measured edge of absorption, by our tests."], "caution": "Some of these results are doubtful; see the notes after them.", "structure": {"cell": {"a": 5.629, "b": 5.666, "c": 9.751, "beta": 125.24}, "sites": [["Sr", "2a", 0, 0.2248, 0], ["La", "2a", 0.4856, 0.2854, 0.4982], ["Mg", "2a", 0.2448, 0.248, 0.7501], ["Ta", "2a", 0.7448, 0.247, 0.2497], ["O", "2a", 0.0004, 0.4804, 0.7882], ["O", "2a", 0.068, 0.0427, 0.2914], ["O", "2a", 0.4407, 0.4652, 0.2169], ["O", "2a", 0.5013, 0.0345, 0.7092], ["O", "2a", 0.5651, 0.2691, 0.0067], ["O", "2a", 0.9074, 0.2355, 0.4943]], "relaxed_in": "r²SCAN", "starting_structure": "a calculated one from the Materials Project"}, "values": {"host_band_gap_eV": 5.8, "stable_charges": [1, 0], "further_charges_may_be_stable": true, "transition_levels": [{"charges": "+1/0", "above_valence_band_eV": null, "below_conduction_band_eV": null}]}, "ground_state": {"method": "r²SCAN", "program": "our DFT code", "energy_above_hull_meV_per_atom": 0, "magnetic_order": "none"}, "notes_on_the_results": {"notes": ["Charges from +1 to −1 were calculated, in a supercell of 80 atoms whose images lie 11.3 Å apart. There, at one mean-value k-point, away from Γ, VASP relaxed twelve defect structures with PBEsol, and then, with r²SCAN, the best at each charge that the defect held. A relaxation stops, often at its first step in the second functional, once it is predicted to gain under 4 meV more in the first or 8 meV in the second, and that gain is counted. One that runs out of steps may have up to 50 meV left. The size correction (after Kumagai and Oba) uses a static permittivity of 23 to 25 by axis. Of three sites it is on the one that is lowest at a charge of +1, by 0.03 and 0.06 eV in PBEsol. Its other charges were started only there, and on another site its levels may differ. Of the six sites that O has, only three were calculated.", "VASP then ran HSE06 on two of the defect's structures and on the perfect cell, with the atoms held. Those are the states that were stable in r²SCAN or might become so, and the hybrid hasn't tested any other charge. The valence-band top is the perfect cell's highest level, moved by r²SCAN's step from its k-point to the true top, and the gap of 5.8 eV is HSE06's by our DFT code. These values leave out spin–orbit coupling, which narrows the ground state's gap by 0.04 eV.", "As the Fermi level rises through the gap, the defect's charge goes from +1 to 0. (+1/0) isn't settled: at a charge of 0, the study in r²SCAN, with self-interaction taken out, traps its electron, and the hybrid binds it less than that study does, and by under 0.6 eV if at all, on a structure from that study. It isn't known whether the defect can turn negative.", "Counting from the valence-band top, the study from r²SCAN's energies, in the same gap, has (+1/0) at 4.90 eV. That study's energy at a charge of 0 isn't plain r²SCAN's, whose self-interaction tends to spread a carrier. The trapped electron's energy is taken from its orbital, as calculated in the same structure without that carrier.", "At a charge of +1, it has 1 Mg at 2.10 Å, 1 Ta at 2.23 Å, 1 Sr at 2.53 Å and 2 La at 2.78 to 2.89 Å, where O had 1 Ta at 1.99 Å, 1 Mg at 2.09 Å, 1 Sr at 2.52 Å and 2 La at 2.64 to 2.86 Å.", "With self-interaction taken out, the study in r²SCAN traps an electron 0.90 eV from the conduction-band bottom, at a charge of 0. Methods can differ by half an eV or more on such a carrier, even on one structure.", "Much of the conduction-band bottom lies on La, whose 4f levels r²SCAN misplaces, so the defect's levels are less sure than usual. At a charge of −1 the extra electrons spread widely from each of the search's usual starting structures that settled in PBEsol, whose conduction band lies too low. A DX centre isn't ruled out.", "These further numbers aren't settled. A state at a charge of 0 isn't counted, since a carrier is bound less than in r²SCAN with its self-interaction taken out. If it is counted, then by HSE06's own states, at +1 and 0, (+1/0) lies 0.51 eV below the conduction-band bottom.", "No starting structure put a second electron into the first one's distortion, so a state with two may lie lower than any here, which would deepen its level or add one."], "on_the_method": {"known_error": "Twenty donors' levels were 0.13 eV from measured ones on average, but the eight deeper than 0.1 eV were 0.3 off and the worst 1.2."}}, "run_times": {"this_property": ["Our DFT code, r²SCAN single point (20 atoms, 36 k-points): 13 s on 4 vCPUs (Intel Xeon).", "Our DFT code, HSE06 single point with band energies (20 atoms, 24 k-points, bands at 2 k-points): 91 s on 16 vCPUs (AMD EPYC).", "Our DFT code, r²SCAN single point with band energies (20 atoms, 80 k-points, bands at 4 k-points): 25 s on 4 vCPUs (Intel Xeon).", "Our DFT code, r²SCAN DFPT Γ-point phonons, permittivity and Born charges with their ground state (20 atoms, 36 k-points, further k-points of its own for the field's response): 65 s on 16 vCPUs (AMD EPYC).", "pydefect, finite-size charge corrections, 15 runs: 2 to 3 s each on 4 vCPUs, summing to 31 s.", "Its runs, timed or not, include those on the perfect crystal, and the semilocal search for the defect's structures."]}}